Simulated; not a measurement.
{"material": "amorphous Sr₀.₉Ta₀.₁O₁.₁₅ on 4H-SiC", "family": "amorphous insulators on GaN and silicon carbide", "design": {"channel": "4H-SiC", "host": "Sr", "guest": "Ta", "share": 0.1, "nitrogen": 0}, "what": "one cell of amorphous Sr₀.₉Ta₀.₁O₁.₁₅", "formula": "Sr41Ta4O51", "method": "Quenched from the melt with the learned potential PET-MAD, which also gave the vibrations, and relaxed with its cell in r²SCAN (our DFT code). The gap with vibrations is from one snapshot, so its difference from the gap at rest is noisy. A gap is at Γ. It passes over one filled level for every 20 anions, and up to as many empty ones that are spread over fewer than ten atoms. Our DFT code is version 0.2.0, and VASP is version 6.6.1, in our patched build r10. PET-MAD gives forces in two ways, as the gradient of its energy and by a quicker direct prediction, which needn't agree with it. This cell was quenched with the gradient, and the glasses in the method's own check against measurements with the direct forces. The optical permittivity is from r²SCAN in VASP.", "check_against_measurements": {"summary": "Barriers for holes were compared with 18 photoemission values from three groups, mostly of simple oxides on GaN. A change of insulator within one group's values was 0.63 eV off, against 1.03 eV for predicting no change, but among the metal oxides alone it was hardly better than predicting no change. Barriers for electrons failed the same check (1.6 eV off, no better than no change), and oxynitrides, the interface's own dipole and the other properties are unchecked.", "properties": {"barrier for holes": {"bar": "missed, with an error in a change of 0.63 eV, where 0.5 was allowed and predicting no change gives 1.03", "least_change_taken_as_resolved": "0.65 eV"}}, "failed": {"barrier for electrons": "an error in a change of 1.63 eV, against a bar of 0.50 and 1.60 for predicting no change"}}, "known_limit": "Against 12 measured cases on GaN and SiC, ten of this method's conduction edges were within about 0.8 eV, as often high as low. MgO's was about 3 eV too low, and that of an oxide of Al and Ti 1.5 eV too high. So a change in the barrier for electrons between insulators was no better than predicting none.", "caveats": ["By our own rule, a cell is partly crystallised if its cations' strongest Bragg peak is over half a perfect crystal's. Glassy ones have 0.15 to 0.4 of it, and some lie between.", "The hybrid's gaps of these glasses can miss those of real films by about 2 eV either way. Silica's is 9.9 eV against a measured 8.9 (Afanas'ev and Stesmans, 2000), and MgO's barriers on GaN are 2.3 eV for holes and 0.1 for electrons, against a measured 1.2 and 2.8 (Supardan and colleagues, 2019)."], "quench_ps": 13.8, "partly_crystallised": false, "density_g_cm3": 4.742, "optical_permittivity_zz": 3.361, "gap_ev": {"r2scan": 2.777, "hse06": 3.698, "dielectric_dependent_pbe0": 4.815, "dielectric_dependent_pbe0_with_vibrations": 4.76}, "cations": {"Sr": {"anions_around": 5.463, "median_bond_angstrom": 2.524}, "Ta": {"anions_around": 4.75, "median_bond_angstrom": 1.923}}, "largest_force_left_ev_angstrom": 0.043, "structure_from_learned_potential": {"lattice_angstrom": [[12.187, 0.0, 0.0], [0.0, 12.187, 0.0], [0.0, 0.0, 12.187]], "sites_fractional": [["O", 0.8167, 0.1567, 0.4248], ["Sr", 0.0015, 0.7622, 0.3281], ["Sr", 0.4598, 0.7087, 0.1044], ["O", 0.5388, 0.1418, 0.8583], ["Sr", 0.9686, 0.5085, 0.4125], ["Sr", 0.2046, 0.7667, 0.6198], ["O", 0.0834, 0.6607, 0.5066], ["O", 0.9798, 0.326, 0.2574], ["O", 0.3519, 0.8809, 0.7138], ["Ta", 0.6366, 0.2468, 0.7673], ["Sr", 0.1942, 0.4149, 0.2774], ["O", 0.0518, 0.8667, 0.6972], ["Sr", 0.5931, 0.9581, 0.7498], ["O", 0.0501, 0.5787, 0.9697], ["Sr", 0.7041, 0.6898, 0.2988], ["Sr", 0.8572, 0.0199, 0.2986], ["Sr", 0.3545, 0.194, 0.7861], ["O", 0.781, 0.376, 0.1042], ["Sr", 0.0143, 0.6945, 0.8265], ["O", 0.2186, 0.1778, 0.2759], ["Sr", 0.1798, 0.677, 0.0868], ["Sr", 0.0828, 0.018, 0.5773], ["O", 0.3073, 0.8452, 0.4308], ["O", 0.7638, 0.865, 0.7259], ["O", 0.2058, 0.6417, 0.7657], ["Sr", 0.4299, 0.4863, 0.713], ["O", 0.0883, 0.8371, 0.1621], ["O", 0.5533, 0.9415, 0.5324], ["Sr", 0.1382, 0.4968, 0.6236], ["O", 0.7496, 0.5745, 0.9679], ["Sr", 0.1858, 0.9689, 0.2662], ["O", 0.8588, 0.9875, 0.9886], ["O", 0.032, 0.9797, 0.3895], ["O", 0.9867, 0.391, 0.6911], ["O", 0.0852, 0.5879, 0.2584], ["O", 0.713, 0.3722, 0.7068], ["O", 0.7257, 0.1133, 0.1675], ["O", 0.6082, 0.5448, 0.1786], ["Sr", 0.6965, 0.7091, 0.8262], ["Sr", 0.8638, 0.4391, 0.8293], ["Sr", 0.395, 0.7309, 0.8474], ["Sr", 0.8551, 0.269, 0.5945], ["O", 0.2438, 0.136, 0.6205], ["Ta", 0.9748, 0.9134, 0.0765], ["O", 0.597, 0.6327, 0.4469], ["Sr", 0.9957, 0.4446, 0.0959], ["O", 0.37, 0.5746, 0.968], ["Sr", 0.4939, 0.7417, 0.5619], ["Sr", 0.2057, 0.4813, 0.8982], ["O", 0.4498, 0.1268, 0.3988], ["O", 0.2546, 0.0954, 0.9256], ["O", 0.3536, 0.5396, 0.5245], ["Ta", 0.3751, 0.1808, 0.2698], ["O", 0.5018, 0.2961, 0.6925], ["O", 0.3723, 0.0254, 0.2131], ["Sr", 0.7866, 0.3026, 0.2962], ["Sr", 0.407, 0.9939, 0.0165], ["O", 0.0192, 0.0525, 0.1333], ["O", 0.5419, 0.6493, 0.7228], ["O", 0.4301, 0.224, 0.1316], ["Sr", 0.4797, 0.5049, 0.366], ["O", 0.5849, 0.823, 0.2117], ["O", 0.262, 0.3687, 0.737], ["O", 0.3543, 0.5885, 0.2338], ["Sr", 0.4788, 0.9171, 0.337], ["O", 0.1338, 0.3676, 0.4636], ["Sr", 0.2484, 0.6554, 0.3858], ["Sr", 0.0468, 0.2079, 0.387], ["O", 0.311, 0.8272, 0.0068], ["Sr", 0.6334, 0.1147, 0.4912], ["O", 0.0305, 0.8585, 0.9421], ["O", 0.7997, 0.4117, 0.4531], ["Ta", 0.6775, 0.478, 0.0582], ["Sr", 0.1578, 0.2019, 0.0621], ["O", 0.8643, 0.8512, 0.1723], ["Sr", 0.6927, 0.9191, 0.0778], ["O", 0.9687, 0.1247, 0.6779], ["Sr", 0.1991, 0.9215, 0.8556], ["O", 0.3794, 0.3317, 0.3271], ["O", 0.5639, 0.8563, 0.9323], ["O", 0.7349, 0.2516, 0.8919], ["O", 0.6916, 0.1378, 0.6769], ["Sr", 0.7218, 0.5388, 0.5763], ["Sr", 0.8704, 0.1839, 0.0317], ["Sr", 0.899, 0.9806, 0.7935], ["Sr", 0.3635, 0.9963, 0.5551], ["O", 0.5677, 0.4002, 0.99], ["Sr", 0.308, 0.3048, 0.5314], ["Sr", 0.397, 0.4333, 0.0998], ["O", 0.8516, 0.6835, 0.4214], ["O", 0.2065, 0.3907, 0.0836], ["Sr", 0.6035, 0.2083, 0.0394], ["Sr", 0.8922, 0.7649, 0.5963], ["O", 0.0131, 0.2915, 0.9518], ["Sr", 0.0889, 0.2472, 0.7664], ["O", 0.8487, 0.6212, 0.7235]]}, "structure_after_r2scan": {"lattice_angstrom": [[12.184, -0.362, -0.447], [-0.362, 12.201, 0.403], [-0.447, 0.403, 12.128]], "sites_fractional": [["O", 0.8567, 0.1211, 0.452], ["Sr", 0.0022, 0.7632, 0.3376], ["Sr", 0.4601, 0.7164, 0.0886], ["O", 0.5353, 0.1328, 0.8659], ["Sr", 0.9828, 0.5067, 0.4133], ["Sr", 0.1723, 0.8003, 0.5968], ["O", 0.1064, 0.6587, 0.4887], ["O", 0.9713, 0.2467, 0.2303], ["O", 0.3353, 0.9302, 0.7278], ["Ta", 0.6352, 0.2424, 0.7667], ["Sr", 0.2234, 0.4304, 0.2797], ["O", 0.0158, 0.8697, 0.6843], ["Sr", 0.5622, 0.9524, 0.7592], ["O", 0.0368, 0.5658, 0.9616], ["Sr", 0.7091, 0.6974, 0.2939], ["Sr", 0.8972, 0.0393, 0.2846], ["Sr", 0.3464, 0.1744, 0.7708], ["O", 0.7709, 0.3784, 0.1198], ["Sr", 0.0013, 0.6933, 0.8134], ["O", 0.2387, 0.1745, 0.2791], ["Sr", 0.1619, 0.6782, 0.0826], ["Sr", 0.035, 0.0368, 0.5733], ["O", 0.3031, 0.8525, 0.4179], ["O", 0.7342, 0.8732, 0.7126], ["O", 0.1865, 0.6663, 0.7515], ["Sr", 0.4534, 0.475, 0.7978], ["O", 0.0876, 0.826, 0.1676], ["O", 0.5322, 0.9193, 0.5404], ["Sr", 0.1607, 0.5103, 0.6239], ["O", 0.7596, 0.5811, 0.972], ["Sr", 0.194, 0.9673, 0.2674], ["O", 0.8538, 0.9831, 0.9908], ["O", 0.048, 0.9551, 0.3965], ["O", 0.9947, 0.4084, 0.6933], ["O", 0.0817, 0.5673, 0.2473], ["O", 0.7218, 0.3605, 0.6954], ["O", 0.7301, 0.1086, 0.1653], ["O", 0.6087, 0.5549, 0.1696], ["Sr", 0.6854, 0.7106, 0.8258], ["Sr", 0.8696, 0.4373, 0.8325], ["Sr", 0.3671, 0.7399, 0.8335], ["Sr", 0.8608, 0.2676, 0.6013], ["O", 0.2275, 0.1481, 0.5792], ["Ta", 0.971, 0.9019, 0.0776], ["O", 0.6137, 0.6359, 0.4533], ["Sr", 0.9986, 0.43, 0.1063], ["O", 0.3685, 0.5682, 0.9476], ["Sr", 0.4877, 0.7153, 0.557], ["Sr", 0.187, 0.4792, 0.8993], ["O", 0.4884, 0.1182, 0.3939], ["O", 0.2427, 0.1032, 0.9217], ["O", 0.3616, 0.5449, 0.497], ["Ta", 0.3974, 0.1867, 0.2781], ["O", 0.4992, 0.302, 0.7075], ["O", 0.3785, 0.0401, 0.2043], ["Sr", 0.7925, 0.2698, 0.2991], ["Sr", 0.3991, 0.9948, 0.011], ["O", 0.0344, 0.038, 0.1226], ["O", 0.513, 0.6583, 0.7419], ["O", 0.4565, 0.2526, 0.1503], ["Sr", 0.4912, 0.5113, 0.3614], ["O", 0.578, 0.8251, 0.2146], ["O", 0.2709, 0.3722, 0.7494], ["O", 0.3554, 0.5893, 0.2238], ["Sr", 0.4796, 0.9175, 0.3348], ["O", 0.1422, 0.3853, 0.456], ["Sr", 0.2542, 0.6637, 0.3709], ["Sr", 0.0938, 0.2118, 0.3954], ["O", 0.2967, 0.8248, 0.9986], ["Sr", 0.6666, 0.0592, 0.509], ["O", 0.0106, 0.8464, 0.9434], ["O", 0.8161, 0.393, 0.4403], ["Ta", 0.6793, 0.4869, 0.0613], ["Sr", 0.1637, 0.2016, 0.0709], ["O", 0.8634, 0.8486, 0.1821], ["Sr", 0.6882, 0.9264, 0.0824], ["O", 0.9646, 0.1293, 0.7111], ["Sr", 0.1771, 0.9281, 0.8531], ["O", 0.3959, 0.3281, 0.3475], ["O", 0.5526, 0.8479, 0.9402], ["O", 0.7316, 0.2614, 0.8977], ["O", 0.6775, 0.13, 0.6844], ["Sr", 0.749, 0.5251, 0.5573], ["Sr", 0.8775, 0.1791, 0.034], ["Sr", 0.8815, 0.9738, 0.7993], ["Sr", 0.3568, 0.0074, 0.5396], ["O", 0.5662, 0.4162, 0.9782], ["Sr", 0.3276, 0.3386, 0.5459], ["Sr", 0.403, 0.4429, 0.0986], ["O", 0.8566, 0.6714, 0.4296], ["O", 0.2093, 0.3936, 0.09], ["Sr", 0.6058, 0.2169, 0.0423], ["Sr", 0.8412, 0.7823, 0.5893], ["O", 0.0147, 0.3006, 0.9518], ["Sr", 0.0918, 0.256, 0.7831], ["O", 0.8263, 0.6289, 0.719]]}, "run_times": ["r²SCAN and HSE06 on the channel's crystal in our DFT code (8 atoms): 8 s on 16 vCPUs (Intel Xeon).", "melt and quench of the insulator on the channel with PET-MAD, 10 runs (272 atoms): 841 to 1,869 s each on 16 vCPUs (AMD EPYC, Intel Xeon).", "r²SCAN relaxation of the stack in our DFT code, 10 runs (368 atoms): 264 to 881 s each on 16 vCPUs (Intel Xeon).", "melt, quench and vibrations of the glass with PET-MAD, on its energy's gradient, 6 runs (96 atoms): 2,434 to 3,887 s each on 4 vCPUs (AMD EPYC).", "r²SCAN relaxation of the glass in our DFT code, 6 runs (96 atoms): 154 to 487 s each on 16 vCPUs (AMD EPYC, Intel Xeon).", "levels of the glass in our DFT code, once with HSE06 and twice with dielectric-dependent PBE0, 6 runs (96 atoms): 312 to 666 s each on 16 vCPUs (AMD EPYC, Intel Xeon)."]}